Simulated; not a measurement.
{"formula": "KCdFeCl5", "space_group": "C2/c", "property": "effective masses", "method": {"name": "r²SCAN+U+rVV10 without spin–orbit coupling or phonons, as the bare bands' conductivity masses, averaged over each edge's carriers at 300 K", "program": "The DFT code and BoltzTraP2 26.3.1"}, "notes": ["A carrier's mass is the harmonic mean over directions.", "The distance to the next band is the least at one k-point, among the states within 0.1 eV of the edge.", "The moments are held in their order, which a real crystal may have lost at 300 K. Another order, even of nearly the same energy, can halve or double a heavy mass.", "Values are capped at 50 mₑ. A heavier mass is only rough, and the interpolation's noise can make it far too light.", "These masses can depend strongly on the U, and with the same U two codes differed by a quarter in one of our tests. Real carriers in such a crystal may hop as small polarons, which are left out.", "The remaining notes are on the crystal's structure and ground state.", "In our tests on five chlorides and bromides, the gap in r²SCAN with a U was up to 1.5 eV too narrow.", "r²SCAN+U+rVV10 can choose the wrong magnetic order, or give one to a crystal that really has none."], "caution": "Some of these results are doubtful; see the notes after them.", "structure": {"cell": {"a": 8.541, "b": 11.654, "c": 9.234, "beta": 111.34}, "sites": [["K", "4e", 0, 0.3495, 0.25], ["Cd", "4a", 0, 0, 0], ["Fe", "4e", 0, 0.6828, 0.25], ["Cl", "4e", 0, 0.0856, 0.25], ["Cl", "8f", 0.1218, 0.2046, 0.6134], ["Cl", "8f", 0.1788, 0.4316, 0.9486]], "relaxed_in": "r²SCAN+U+rVV10 (U = 2.5 eV on Fe)", "starting_structure": "a calculated one from the Alexandria database"}, "values": {"electron_mass_mₑ": "over 50", "electron_masses_by_direction_mₑ": {"at 4° from [101]": "over 50", "along [10−1]": "over 50", "along b": "over 50"}, "electron_density_of_states_mass_mₑ": 19, "effective_density_of_conduction_states_at_300_K_per_cm3": 2.1e+21, "distance_to_the_next_conduction_band_of_its_spin_eV": 0.0, "hole_mass_mₑ": 26, "hole_masses_by_direction_mₑ": {"at 5° from [10−1]": 14, "at 9° from [101]": 24, "along b": "over 50"}, "hole_density_of_states_mass_mₑ": 15, "effective_density_of_valence_states_at_300_K_per_cm3": 1.5e+21, "distance_to_the_next_valence_band_of_its_spin_eV": 0.0}, "ground_state": {"method": "r²SCAN+U+rVV10", "program": "dft", "energy_above_hull_meV_per_atom": 51, "magnetic_order": "antiferromagnetic"}, "notes_on_the_results": {"notes": ["Electrons: 59 mₑ at 4° from [101], 99 along [10−1] and 330 along b, with a harmonic mean of 100. Their density-of-states mass, with all bands and valleys, is 19.2 mₑ. At the edge's own wavevector, the next band of its spin lies 0.01 eV higher. Among the states within 0.1 eV of the edge, that vertical distance falls to zero.", "Holes: 14.4 mₑ at 5° from [10−1], 24.2 at 9° from [101] and 190 along b, with a harmonic mean of 25.8. Their density-of-states mass, with all bands and valleys, is 15.4 mₑ. At the edge's own wavevector, the next band of its spin lies 0.03 eV lower. Among the states within 0.1 eV of the edge, that vertical distance falls to zero.", "The magnetic cell is twice as large as the crystal's primitive cell. That folds the bands, so the next band can be the same one, brought from another wavevector."], "on_the_method": {"known_error": "We have no test on magnets or on bands as narrow as its electrons' and holes', whose masses depend strongly on the functional and the U, and whose real carriers often hop as small polarons."}}, "run_times": {"this_property": ["r²SCAN+U+rVV10 single point with band energies, 6 runs (32 atoms, 48 k-points, spin-polarised): from 49 s (bands at 2 k-points) to 6.3 min (bands at 320 k-points) on 16 vCPUs (Intel Xeon), summing to 16 min.", "BoltzTraP2, band interpolation and Boltzmann transport (32 atoms, 16 bands, 159 irreducible k-points): 6 s on 4 vCPUs (AMD EPYC).", "Together these used 4.3 vCPU-hours."]}}